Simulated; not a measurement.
{"formula": "MnInO3", "space_group": "P6_3cm", "property": "effective masses", "method": {"name": "r²SCAN+U without spin–orbit coupling or phonons, as the bare bands' conductivity masses, averaged over each edge's carriers at 300 K", "program": "The DFT code and BoltzTraP2 26.3.1"}, "notes": ["A carrier's mass is the harmonic mean over directions.", "The distance to the next band is the least at one k-point, among the states within 0.1 eV of the edge.", "The masses are averaged over magnetic domains.", "A density-of-states mass is that of one band with both spins which would hold as many carriers.", "Spin–orbit coupling on its heavy atoms can change the masses markedly.", "The moments are held in their order, which a real crystal may have lost at 300 K. Another order, even of nearly the same energy, can halve or double a heavy mass.", "These masses can depend strongly on the U, and with the same U two codes differed by a quarter in one of our tests. Real carriers in such a crystal may hop as small polarons, which are left out.", "The remaining notes are on the crystal's structure and ground state.", "In our tests on oxides, the gap in r²SCAN with a U missed measured ones by 0.5 eV on average, and was about as often too wide as too narrow.", "r²SCAN+U can choose the wrong magnetic order, or give one to a crystal that really has none."], "caution": "Some of these results are doubtful; see the notes after them.", "values": {"electron_mass_mₑ": 0.84, "electron_masses_by_direction_mₑ": {"in the ab plane": 0.61, "along c": 3.1}, "electron_density_of_states_mass_mₑ": 0.63, "effective_density_of_conduction_states_at_300_K_per_cm3": 1.2e+19, "conduction_bottom_at": "Γ", "distance_to_the_next_conduction_band_of_its_spin_eV": 0.0, "distance_to_the_conduction_bottom_of_the_other_spin_eV": 0.61, "hole_mass_mₑ": 7.8, "hole_masses_by_direction_mₑ": {"in the ab plane": 5.6, "along c": 39}, "hole_density_of_states_mass_mₑ": 8.4, "effective_density_of_valence_states_at_300_K_per_cm3": 6.1e+20, "valence_top_at": "Γ", "distance_to_the_next_valence_band_of_its_spin_eV": 0.0, "distance_to_the_valence_top_of_the_other_spin_eV": 0.49}, "structure": {"cell": {"a": 5.912, "c": 11.477}, "sites": [["Mn", "6c", 0.3347, 0, 0], ["In", "2a", 0, 0, 0.228], ["In", "4b", "1/3", "2/3", 0.2634], ["O", "2a", 0, 0, 0.026], ["O", "4b", "1/3", "2/3", 0.4831], ["O", "6c", 0.3097, 0, 0.8348], ["O", "6c", 0.3591, 0, 0.1646]], "relaxed_in": "r²SCAN+U (U = 1.7 eV on Mn)", "starting_structure": "a calculated one from the Materials Project"}, "ground_state": {"method": "r²SCAN+U", "program": "dft", "energy_above_hull_meV_per_atom": 0, "magnetic_order": "ferrimagnetic"}, "notes_on_the_results": {"notes": ["The gap of these bands, 1.18 eV, is well under HSE06's, 2.47, but HSE06 can overstate the gaps of such compounds, so either may be the nearer.", "The remaining notes are on the crystal's structure and ground state.", "The crystal's relaxation began in space group P-3c1 with 30 atoms in the primitive cell, and didn't keep that symmetry."], "on_the_method": {"known_error": "We have no test on magnets or on bands as narrow as its holes', whose masses depend strongly on the functional and the U, and whose real carriers often hop as small polarons."}}, "run_times": {"this_property": ["r²SCAN+U single point with band energies, 5 runs (30 atoms, 192 k-points, spin-polarised): from 83 s (bands at 43 k-points) to 3.7 min (bands at 320 k-points) on 16 vCPUs (AMD EPYC), summing to 14 min.", "BoltzTraP2, band interpolation and Boltzmann transport (30 atoms, 7 bands, 433 irreducible k-points): 6 s on 4 vCPUs (AMD EPYC).", "Together these used 3.7 vCPU-hours."]}}